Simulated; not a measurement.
{"formula": "NpBr3", "space_group": "Cmcm", "property": "a calculation that gave no result", "of": {"calculation": "the phonons' Boltzmann equation", "settings": {"functional": "r2SCAN", "temperature": 300, "grain": 100}}, "method": {"name": "the phonons' Boltzmann equation, for the crystal as relaxed in r²SCAN+rVV10", "program": "dft"}, "notes": ["The remaining notes are on the crystal's structure and ground state.", "A partly filled 5f shell has several states in r²SCAN, and a calculation can end in one that is up to 0.1 eV per atom above the lowest, with another gap and another ranking of the magnetic orders.", "The ground state's moments on neptunium are the spins alone, without the orbital moments that spin–orbit coupling brings. The real moments on neptunium, and their order, may be quite different, or they may vanish.", "r²SCAN puts the filled 5f levels of neptunium too high and the empty ones too low, so the real gap may be much wider than r²SCAN's, as it was by 1.5 to 2 eV in our tests of three dioxides.", "With spin–orbit coupling a gap in r²SCAN+rVV10 is usually too narrow, so it needn't be nearer the real one than the gap without.", "r²SCAN+rVV10 can choose the wrong magnetic order, or give one to a crystal that really has none."], "caution": "The crystal's structure or ground state is in some doubt; see the notes after the results.", "structure": {"cell": {"a": 4.128, "b": 12.625, "c": 9.15}, "sites": [["Np", "4c", 0, 0.2415, 0.25], ["Br", "4c", 0, 0.5786, 0.25], ["Br", "8f", 0, 0.1449, 0.565]], "relaxed_in": "r²SCAN+rVV10", "starting_structure": "a calculated one from the Materials Project"}, "ground_state": {"method": "r²SCAN+rVV10", "program": "dft", "energy_above_hull_meV_per_atom": 8, "magnetic_order": "antiferromagnetic"}, "notes_on_the_results": {"notes": ["It was stopped before it finished.", "The remaining notes are on the crystal's structure and ground state.", "The crystal lies 8 meV per atom above another structure of this formula, a measured one (COD 1536873) in space group P6_3/m.", "In its magnetic order, a distortion shifts atoms by up to 0.02 Å, which is averaged out in the structure that is given."]}, "run_times": {"this_calculation": ["Drawing of randomly displaced supercells: 1 s on 4 vCPUs (AMD EPYC).", "PBEsol+U single point, 4 runs (16 atoms, spin-polarised): from 18 s (12 k-points, light settings) to 94 s (24 k-points) on 4 vCPUs (AMD EPYC), summing to 3.0 min.", "PBEsol+U single point (16 atoms, 24 k-points, spin-polarised): 64 s on 16 vCPUs (AMD EPYC).", "PBEsol+U search for the lowest filling of the orbitals, 2 runs (16 atoms, 12 k-points, spin-polarised, light settings): 42 s to 5.5 min each on 4 vCPUs (AMD EPYC).", "r²SCAN+rVV10 single point, 4 runs (spin-polarised): from 8.6 min (48 atoms, 4 k-points) to 2.4 h (80 atoms, 3 k-points) on 16 vCPUs (AMD EPYC), summing to 3.2 h.", "r²SCAN+rVV10 single point, 7 runs (spin-polarised): from 26 min (80 atoms, 3 k-points) to 4.8 h (80 atoms, 16 k-points) on 32 vCPUs, summing to 8.6 h.", "r²SCAN+rVV10 single point, with its SCF unconverged, 51 runs (spin-polarised): from 24 min (48 atoms, 18 k-points) to 3.8 h (80 atoms, 16 k-points) on 16 vCPUs (AMD EPYC), summing to 46 h.", "PBEsol+U relaxation, 2 runs (16 atoms, spin-polarised): 1.8 min (80 k-points, 2 steps) and 2.9 min (24 k-points, 13 steps) on 16 vCPUs (AMD EPYC).", "PBEsol+U single point with band energies, 2 runs (16 atoms, 80 k-points, spin-polarised): 32 s (bands at 10 k-points) and 46 s (bands at 47 k-points) on 16 vCPUs (AMD EPYC).", "PBEsol+U DFPT permittivity and Born charges with their ground state (16 atoms, 40 k-points, 160-point k-mesh for the field's response in a reduced basis, spin-polarised): 5.8 min on 16 vCPUs (AMD EPYC).", "r²SCAN+rVV10 single point, out of memory (80 atoms, 16 k-points, spin-polarised): 2 s on 32 vCPUs (AMD EPYC).", "Together these used 1061 vCPU-hours."]}}